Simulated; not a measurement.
{"material": "amorphous SiO₂/largely crystalline HfO₂ with an oxide layer of Nd", "family": "dipole layers between amorphous silica and largely crystalline hafnia", "design": {"dopant": "Nd", "codopant": null, "share": 50}, "added_cations_1e14_per_cm2": {"Nd": 7.26}, "method": "Learned potentials made this structure. NEP89 quenched the two films, and PET-MAD relaxed them, and then, with every mass set to 25 u, melted the middle of the stack at 5000 K, held it at 3200 K for 4.5 ps, cooled it to 1400 K in 9 ps and then to 100 K, and relaxed it. r²SCAN in our DFT code at 500 eV (PAW, Γ point, dipole correction) then relaxed it for up to 12 steps, towards 0.12 eV/Å. Atoms tagged 0 stayed where the potentials put them, and those tagged 2 moved as one body. The undoped stacks' and crystalline oxides' values were calculated beforehand in our DFT code, with the same PAW files. A threshold shift is the vacuum step of a blank, which is the same stack with a layer of HfO₂, less this stack's. The learned potential is poor for open 4f shells, so it melted La in place of Nd, and only the DFT relaxation tells the two apart. There Nd is trivalent, with its 4f electrons held in the core, so their levels are left out of the gap.", "check_against_measurements": "This method missed its check: for six elements, differences between mean shifts were 0.32 V off, where 0.25 was allowed and predicting no change gives 0.44. That supports a large change's direction, and not its size. The other quantities are unchecked. No measured shift was compared for Nd.", "limits": "There is no silicon channel, gate metal or fixed charge, and the layer was put at the interface by hand. The potentials have no explicit long-range electrostatics. PET-MAD's energies favour large dipoles more than r²SCAN's do, so it probably exaggerates differences between layers. The slab's free faces can set its gap. The melt's height is fixed by an assumed volume for each oxide, which the added thickness mostly repeats.", "note": "This is one small glass. Its step scatters from glass to glass by 0.6 to 1.2 V, depending on the layer, so only the mean of many is a prediction. A state's shares are as our DFT code divides it among the atoms, and another division would give other shares.", "caution": "Some of these results are doubtful; see the notes after them.", "zero_of_the_shifts": "The blank only adds HfO₂ to HfO₂, which should shift nothing, yet its vacuum step lies 0.26 ± 0.05 V from that of the stack with no layer, for an unknown cause. So the zero of these shifts is unsure by about that much, and those from the blank were mostly more negative than the measured ones.", "threshold_shift_of_all_cells_V": {"mean": -0.508, "standard_error": 0.069, "cells": 127, "mean_from_the_stack_with_no_layer": -0.242}, "r2SCAN": {"vacuum_step_hafnia_less_silica_eV": -1.014, "slab_gap_eV": 4.131, "highest_filled_state_shares": {"Si": 0.0, "O": 0.95, "Hf": 0.04, "Nd": 0.01}, "lowest_empty_state_shares": {"Si": 0.0, "O": 0.4, "Hf": 0.59, "Nd": 0.01}, "threshold_shift_V": -0.252, "largest_force_left_eV_per_angstrom": 0.059, "dopants": {"Nd": {"effective_coordination_number": 4.81, "oxygen_bond_angstrom": 2.358, "share_of_its_oxygens_on_Si": 0.52, "share_of_its_oxygens_on_Hf": 0.45}}, "Si_O_Si_bridges": 44, "oxygens_on_one_Si": 10, "O_O_bonds": 0}, "structure_from_the_learned_potentials": {"cell_angstrom": [10.5, 10.5, 29.0], "elements": "Si O Si O O O O O O Si O O Si O O O Si O O O Si O O O Si O O O O O Si O Si Si Si Si Si Si O O O O O Si Si O O O Si O O Si O Si Si O O Si O Si O O O O Si O O O O O Si O O O O Hf O O O O Hf O O Hf O Hf Hf O O O O O Hf O Hf O Hf O Hf Hf Hf O Hf O Hf O Hf O Hf O O Hf O O Hf O Hf O O O O O O Hf Hf Hf Hf O O O O Hf O O O O O O O O O Hf O O Nd Nd O O O Nd O O O Nd Nd O O Nd O Nd O Nd O O", "tags": "11010110011110111000000011111010111100011100100100101001100110111001000112222112122212121111211211121212221122211211221112111221122222221111221211111111111111111111", "positions_angstrom": [[0.951, 3.955, 13.811], [9.829, 1.55, 11.872], [9.562, 9.841, 6.296], [1.096, 3.863, 12.137], [8.583, 8.67, 5.688], [1.818, 1.321, 11.683], [2.235, 10.353, 15.234], [3.155, 3.699, 7.851], [9.185, 4.072, 5.591], [4.952, 6.62, 10.294], [0.141, 7.242, 11.681], [10.304, 9.458, 15.567], [7.61, 8.095, 9.521], [2.905, 9.26, 7.584], [3.362, 9.743, 10.205], [5.792, 3.166, 9.95], [3.04, 8.627, 9.062], [1.441, 1.63, 7.287], [7.373, 2.01, 5.77], [2.531, 6.176, 7.301], [7.741, 3.559, 6.222], [5.068, 5.57, 7.581], [2.299, 7.861, 5.36], [6.284, 1.317, 8.042], [1.148, 9.342, 14.543], [1.31, 2.947, 9.602], [9.222, 7.866, 9.665], [3.431, 3.301, 11.112], [7.416, 0.84, 12.32], [8.574, 0.166, 7.313], [6.834, 9.852, 11.888], [7.752, 3.458, 7.878], [3.917, 9.217, 11.645], [6.932, 2.514, 8.98], [5.011, 3.66, 11.333], [8.316, 2.037, 11.596], [7.122, 0.737, 6.786], [2.515, 6.272, 5.683], [0.587, 4.054, 7.306], [2.764, 9.081, 12.72], [5.28, 3.03, 12.794], [4.406, 7.729, 9.074], [2.121, 0.061, 5.382], [1.067, 1.28, 5.718], [1.892, 2.856, 11.11], [4.037, 5.784, 5.206], [10.129, 0.573, 5.383], [1.595, 7.929, 9.586], [3.575, 5.255, 8.135], [0.416, 9.106, 6.808], [0.413, 10.131, 13.3], [7.108, 8.424, 6.387], [3.754, 3.703, 16.315], [5.492, 5.781, 6.02], [1.964, 9.177, 6.258], [7.211, 9.447, 10.347], [5.215, 10.087, 12.032], [1.657, 3.068, 8.023], [7.347, 8.009, 7.946], [0.468, 0.406, 11.893], [7.359, 8.839, 13.017], [6.373, 9.893, 6.227], [4.36, 7.58, 11.544], [6.659, 6.908, 10.192], [0.153, 8.219, 10.398], [0.985, 2.749, 5.009], [1.237, 5.369, 5.135], [8.051, 1.941, 9.994], [6.233, 7.219, 5.754], [6.572, 4.59, 5.694], [0.334, 4.105, 5.706], [1.532, 7.759, 14.583], [7.459, 9.674, 20.29], [2.434, 8.19, 22.171], [0.671, 3.257, 23.986], [4.183, 7.077, 22.458], [5.929, 5.67, 21.972], [10.018, 4.558, 14.252], [1.008, 9.632, 20.011], [7.687, 0.45, 23.923], [5.959, 8.334, 19.829], [4.179, 3.261, 23.984], [0.678, 0.448, 23.929], [4.177, 1.826, 22.459], [3.396, 9.597, 19.182], [0.683, 7.074, 22.464], [9.477, 6.183, 19.641], [7.675, 3.26, 23.982], [7.446, 6.86, 20.294], [9.821, 2.925, 17.667], [0.817, 6.867, 20.411], [2.36, 3.0, 19.268], [9.425, 4.41, 23.559], [6.684, 4.98, 17.293], [6.299, 5.274, 19.256], [2.421, 0.413, 21.974], [9.469, 10.089, 19.962], [9.635, 6.269, 17.625], [6.162, 0.892, 19.687], [2.425, 4.409, 23.559], [2.361, 0.77, 19.727], [5.927, 2.941, 22.164], [2.192, 8.036, 19.408], [4.176, 5.701, 23.925], [0.673, 1.823, 22.457], [4.189, 8.509, 23.986], [9.786, 8.333, 17.251], [2.506, 6.053, 18.536], [5.928, 4.411, 23.553], [7.683, 8.51, 23.984], [5.934, 8.193, 22.162], [6.45, 6.773, 16.286], [0.403, 1.567, 20.272], [9.426, 5.67, 21.978], [2.3, 4.82, 20.011], [7.21, 5.754, 14.696], [9.436, 9.662, 23.555], [9.436, 8.191, 22.171], [2.858, 1.166, 17.702], [4.584, 7.354, 15.897], [9.584, 10.397, 17.988], [0.688, 8.506, 23.991], [4.496, 4.431, 19.462], [4.051, 2.897, 18.068], [9.533, 2.964, 19.57], [7.678, 1.826, 22.453], [5.936, 9.659, 23.554], [1.404, 2.58, 14.539], [1.422, 8.2, 17.528], [5.93, 0.417, 21.972], [7.674, 5.702, 23.931], [7.683, 7.076, 22.458], [4.18, 0.45, 23.928], [2.424, 2.938, 22.174], [9.432, 0.416, 21.968], [2.419, 5.665, 21.976], [5.905, 2.188, 18.217], [8.056, 3.53, 12.129], [5.789, 9.854, 18.469], [5.304, 0.561, 15.36], [0.677, 5.698, 23.936], [2.434, 9.659, 23.56], [7.967, 1.73, 20.242], [9.425, 2.944, 22.166], [7.586, 10.362, 14.943], [4.02, 9.732, 16.746], [3.718, 5.55, 9.726], [4.255, 1.483, 20.306], [8.153, 4.493, 19.58], [3.898, 2.155, 14.407], [2.153, 5.046, 14.148], [4.169, 7.376, 20.382], [0.283, 4.493, 19.929], [2.547, 6.17, 16.201], [0.405, 1.245, 16.348], [7.82, 8.264, 16.377], [5.387, 5.282, 11.446], [7.736, 5.687, 12.533], [8.76, 1.706, 15.374], [2.162, 6.749, 12.499], [5.88, 7.06, 18.318], [8.496, 3.936, 15.97], [0.189, 9.818, 10.726], [9.416, 8.203, 19.239]]}, "structure_after_r2SCAN": {"cell_angstrom": [10.5, 10.5, 29.0], "elements": "Si O Si O O O O O O Si O O Si O O O Si O O O Si O O O Si O O O O O Si O Si Si Si Si Si Si O O O O O Si Si O O O Si O O Si O Si Si O O Si O Si O O O O Si O O O O O Si O O O O Hf O O O O Hf O O Hf O Hf Hf O O O O O Hf O Hf O Hf O Hf Hf Hf O Hf O Hf O Hf O Hf O O Hf O O Hf O Hf O O O O O O Hf Hf Hf Hf O O O O Hf O O O O O O O O O Hf O O Nd Nd O O O Nd O O O Nd Nd O O Nd O Nd O Nd O O", "tags": "11010110011110111000000011111010111100011100100100101001100110111001000112222112122212121111211211121212221122211211221112111221122222221111221211111111111111111111", "positions_angstrom": [[1.442, 3.834, 13.735], [9.948, 1.508, 11.763], [9.562, 9.841, 6.296], [1.299, 3.844, 12.06], [8.583, 8.67, 5.688], [1.943, 1.259, 11.448], [2.849, 10.24, 14.863], [3.155, 3.699, 7.851], [9.185, 4.072, 5.591], [5.004, 6.6, 10.259], [0.195, 7.118, 11.623], [11.015, 9.22, 15.279], [7.653, 8.098, 9.505], [2.905, 9.26, 7.584], [3.459, 9.717, 10.157], [5.879, 3.225, 9.863], [3.097, 8.594, 9.037], [1.441, 1.63, 7.287], [7.373, 2.01, 5.77], [2.531, 6.176, 7.301], [7.741, 3.559, 6.222], [5.068, 5.57, 7.581], [2.299, 7.861, 5.36], [6.284, 1.317, 8.042], [1.8, 9.208, 14.094], [1.297, 2.999, 9.581], [9.258, 7.828, 9.648], [3.55, 3.255, 10.937], [7.527, 0.792, 12.271], [8.574, 0.166, 7.313], [6.906, 9.827, 11.857], [7.752, 3.458, 7.878], [3.984, 9.178, 11.591], [6.984, 2.487, 8.96], [5.098, 3.629, 11.248], [8.427, 1.991, 11.548], [7.122, 0.737, 6.786], [2.515, 6.272, 5.683], [0.587, 4.054, 7.306], [2.727, 9.044, 12.556], [5.439, 2.926, 12.629], [4.476, 7.711, 9.036], [2.121, 0.061, 5.382], [1.067, 1.28, 5.718], [2.019, 2.815, 11.014], [4.037, 5.784, 5.206], [10.129, 0.573, 5.383], [1.674, 7.869, 9.585], [3.575, 5.255, 8.135], [0.416, 9.106, 6.808], [0.708, 10.217, 13.227], [7.108, 8.424, 6.387], [4.419, 3.58, 16.009], [5.492, 5.781, 6.02], [1.964, 9.177, 6.258], [7.223, 9.45, 10.293], [5.274, 10.019, 12.05], [1.657, 3.068, 8.023], [7.347, 8.009, 7.946], [0.599, 0.386, 11.775], [7.498, 8.758, 12.89], [6.373, 9.893, 6.227], [4.388, 7.544, 11.512], [6.713, 6.899, 10.176], [0.209, 8.143, 10.377], [0.985, 2.749, 5.009], [1.237, 5.369, 5.135], [8.098, 1.891, 9.955], [6.233, 7.219, 5.754], [6.572, 4.59, 5.694], [0.334, 4.105, 5.706], [2.073, 7.556, 14.293], [8.146, 9.544, 19.856], [3.138, 8.05, 21.761], [1.375, 3.116, 23.576], [4.887, 6.936, 22.048], [6.632, 5.53, 21.562], [10.583, 4.384, 14.35], [1.716, 9.49, 19.597], [8.391, 0.31, 23.513], [6.617, 8.232, 19.423], [4.883, 3.12, 23.574], [1.381, 0.307, 23.519], [4.88, 1.685, 22.05], [4.12, 9.435, 18.839], [1.387, 6.933, 22.054], [10.165, 6.03, 19.257], [8.378, 3.119, 23.572], [8.137, 6.746, 19.906], [10.372, 2.737, 17.213], [1.523, 6.702, 20.016], [3.046, 2.838, 18.908], [10.129, 4.269, 23.149], [7.315, 4.848, 16.981], [6.974, 5.142, 18.959], [3.125, 0.273, 21.564], [10.164, 9.938, 19.562], [10.346, 6.13, 17.265], [6.87, 0.761, 19.252], [3.129, 4.268, 23.149], [3.046, 0.631, 19.317], [6.63, 2.801, 21.754], [2.899, 7.87, 19.035], [4.879, 5.56, 23.516], [1.377, 1.683, 22.047], [4.893, 8.368, 23.576], [10.446, 8.149, 16.879], [3.206, 5.879, 18.147], [6.632, 4.27, 23.143], [8.386, 8.369, 23.574], [6.637, 8.053, 21.753], [7.048, 6.633, 15.989], [1.083, 1.426, 19.854], [10.13, 5.529, 21.568], [2.978, 4.662, 19.619], [7.667, 5.585, 14.387], [10.14, 9.521, 23.145], [10.14, 8.051, 21.761], [3.58, 1.031, 17.32], [5.185, 7.265, 15.621], [10.212, 10.246, 17.601], [1.391, 8.366, 23.582], [5.173, 4.281, 19.139], [4.758, 2.757, 17.743], [10.208, 2.813, 19.121], [8.382, 1.685, 22.043], [6.64, 9.518, 23.144], [1.968, 2.421, 14.294], [2.218, 8.057, 17.143], [6.634, 0.276, 21.562], [8.378, 5.562, 23.521], [8.386, 6.936, 22.048], [4.883, 0.31, 23.518], [3.128, 2.797, 21.764], [10.135, 0.276, 21.558], [3.123, 5.525, 21.566], [6.654, 2.102, 17.826], [8.239, 3.494, 12.072], [6.465, 9.732, 18.024], [5.844, 0.356, 15.144], [1.381, 5.558, 23.526], [3.138, 9.518, 23.15], [8.666, 1.589, 19.854], [10.129, 2.803, 21.756], [7.971, 10.126, 14.818], [4.51, 9.533, 16.452], [3.696, 5.582, 9.726], [4.97, 1.349, 19.881], [8.828, 4.346, 19.219], [4.329, 1.93, 14.328], [2.659, 4.923, 13.897], [4.86, 7.207, 19.997], [0.958, 4.337, 19.485], [3.195, 6.091, 15.86], [0.79, 1.01, 15.833], [8.463, 8.083, 16.058], [5.447, 5.262, 11.375], [7.865, 5.672, 12.232], [9.188, 1.474, 15.016], [2.27, 6.496, 12.258], [6.534, 6.913, 17.986], [8.886, 3.654, 15.628], [0.243, 9.736, 10.685], [10.138, 8.047, 18.889]]}, "notes_on_the_results": {"known_limit": "Where our DFT code holds a lanthanide's 4f shell in the core, it uses pslibrary's PAW files with an added f projector. That projector was set by agreement with VASP, so a repeat in VASP isn't wholly independent. "}, "run_times": ["melt and quench of 2 cells with the learned potential PET-MAD, 64 runs (164 atoms): 2,869 to 5,592 s each on 4 vCPUs (AMD EPYC, Intel Xeon).", "r²SCAN relaxation in our DFT code, 127 runs (164 atoms): 146 to 1,504 s each on 16 vCPUs (AMD EPYC, Intel Xeon).", "HSE06 single point in our DFT code, 4 runs (164 atoms): 504 to 680 s each on 16 vCPUs (AMD EPYC, Intel Xeon)."]}